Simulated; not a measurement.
{"property": "capture of carriers at a defect's level", "host": "wurtzite ZnO", "formula": "ZnO", "space_group": "P6_3mc", "defect": "Ga on a site of Zn next to a vacancy of O", "symbol": "Ga_Zn–v_O", "level": "(+3/+2)", "method": "Every value is calculated by DFT, and not measured, in our plane-wave PAW DFT code. Each is under its method's name: the screened hybrid HSE06; DD-r²SCAN, which is r²SCAN with a share of 1/ε∞ = 0.229 of unscreened exact exchange; the middle-range hybrid HISS; or plain r²SCAN, whose gap is too narrow. The cell has 140 sites, on r²SCAN's lattice, with one mean-value k-point and smooth cutoffs centred on 510 eV (HSE06 and HISS) and 540 eV (DD-r²SCAN and r²SCAN). Each charge's start came from a search of many sites, shapes and spins in r²SCAN and HSE06, on an earlier build. HSE06 relaxed those starts. To find two states that a downhill path joins, one charge's structure is then given the other charge and relaxed. Each method relaxed both states at those spins, and followed each along the line through the minima, with closed shells kept unpolarised. Lower electronic states were searched for at both minima's structures, and not at the other points. The points take a looser SCF tolerance than the default, which moved a test's energy by under 0.2 meV. Where the carrier leaves its orbital on the defect, the difference of the two curves is extended as a straight line. Levels have Kumagai and Oba's correction (Phys. Rev. B 89, 195205), and count from that method's own band edges. The ions beyond the cell are added, as a second vibration that a point charge displaces, to the relaxation energies, Huang–Rhys factors, light, barriers and cross-sections. Cross-sections follow Alkauskas, Yan and Van de Walle (Phys. Rev. B 90, 075202), on each method's anharmonic curves. All take HSE06's electron–phonon coupling with the bands within 26 meV of the edge, uncorrected for the cell's charge, and a point charge's Sommerfeld factor at HSE06's harmonic mean mass. That analysis is by our own code. There is no spin–orbit coupling, dispersion term, vibrational entropy or narrowing of the gap by vibrations.", "lab_check": {"result": "This kind missed most of the marks that were set before it was compared with measurements. Only its levels passed. The figures are HSE06's, mostly for Si, Ge and GaN, and no gate oxide or silicon nitride was checked.", "levels": "Passed in HSE06 and DD-r²SCAN, and missed in the other two. 55 of 57 were found, and missed by 0.13 eV on average (10% of the gap), and by up to 0.67. DD-r²SCAN's missed by 0.13, HISS's by 0.18 and r²SCAN's by 0.28. Differences within a host missed by 0.14 eV, which is 90% of their mean size, though those over 0.2 eV had the right sign in 93% of pairs. The only three in oxides (Ga₂O₃ and ZnO) were all about 0.4 eV too shallow (34 to 71% of their depth). HSE06's gaps of GaN and AlN are 8% too narrow, and the other hybrids' 5 to 16% too wide. Oxides' gaps may be further off.", "relaxation_energies": "Missed. 20 were too large by 0.17 eV on average (53% of the measured mean), as an offset and not a factor, and the other hybrids' were larger still. In GaN about 0.07 eV of that comes from how the measured ones are defined. Changes within a host were good to 28%, and those over 0.1 eV had the right sign in 96% of pairs. Ten phonon energies were 37% too low, largely as they leave out the ions beyond the cell.", "light": "Missed. All 16 energies were too low, by 0.45 eV on average (17%; DD-r²SCAN's missed by 12% and HISS's by 11%) and by up to 1.3 in ZnO, though changes over 0.2 eV within a host all had the right sign. Ten widths in GaN were within 11% on average, but their order was unreliable.", "cross_sections": "Missed badly. 30 of 44 got a value. The 16 that release under three times their relaxation energy were off by a median factor of 10, and by up to 10⁵. The other 14 were off by a median factor of about 6,000, and by up to 10¹⁰ or more, nearly all too low, as were all 7 at attractive centres.", "barriers": "Missed. The cross-sections' own had a value for only 11, which missed by 0.02 eV on average, or as much as their size. Of the 16 classical barriers on the curves, 8 were under 0.1 eV, and the rest were 0.12 to 2.3 eV. So a high barrier or a small cross-section here doesn't show that the real capture is slow."}, "known_error": "A random sample, of 69 levels of 25 defects, was repeated in HSE06 in a cell about twice as large, at one k-point. In gaps over 2 eV the levels moved by 0.3% of the gap on average, the relaxation energies by 1.5% of their mean and the barriers by 5% of theirs. In narrower gaps those were 1.3%, 7% and 27%, the last mostly in a few cases. Cross-sections typically moved under twofold, but at worst by over 10⁵ (in Ge). By the later, fuller set of those repeats, about one in nine distances between the minima, and one in seven Huang–Rhys factors, moved by 10% or more. Searching 26 crossings in all coordinates changed their barriers by about 20% of their mean, and lowered 5 by over 0.1 eV. In a small cell, VASP's HSE06 repeated 172 sums of the two relaxation energies to 0.3% of their mean in the wider gaps, and to 0.5% in the narrower. In one more it ended in another electronic state, and was 55% higher. A barrier that rests on an extended curve is rough. Searching 61 defects again, with three times the random moves, found a lower state at 7 of their 183 stable charges (4%).", "definitions": "Q is the mass-weighted distance along the straight line from the higher charge's minimum (x = 0) to the lower's (x = 1). A charge's relaxation energy is its energy at the other's structure above its own minimum. Its phonon energy is from the cell's curvature along Q about that minimum, and its Huang–Rhys factor counts the phonons in its relaxation. A barrier on the curves is the least classical energy at which the two states meet, with the carrier at its band's edge. Tunnelling or a crossing off the line can make a real activation energy far lower, and a repulsive centre's field adds to it. Marcus's is (released − λ)²/4λ, for the mean relaxation energy λ, where the two are within twofold. A capture is inverted if it releases more than the final charge's relaxation energy. Light's energies are vertical ones, between the level and that band's edge. They're given where they lie in the gap and both charges keep the carrier on the defect, and don't show that it glows. A width is at half height, for a Gaussian. It takes one vibration along the line for all those in the cell, and so is narrower than they would give wherever soft and stiff ones both take part. A cross-section is for direct capture by many phonons alone, into one final structure, and is the coefficient over √(3kT/m), with the density-of-states mass. It leaves out capture through excited or hydrogen-like states, other vibrations, Auger capture and light, so a real one can be far larger. The carrier is taken to be in its band, though many oxides trap holes by themselves. A host's atom between the sites, with an empty site beside it, has sometimes just swung aside by about 1 Å, with its bonds whole. A small v is a vacancy.", "notes_with_values_in_HSE06_unless_they_name_another_method": ["Some of these results are doubtful; see the notes after them."], "band_gap_eV": {"HSE06": 2.54, "DD-r²SCAN": 3.35, "HISS": 3.46, "r²SCAN": 1.26}, "level_above_valence_band_eV": {"HSE06": 1.16, "DD-r²SCAN": 1.59, "HISS": 1.74, "r²SCAN": 0.22}, "distance_between_the_minima_u½Å": {"HSE06": 5.89, "DD-r²SCAN": 5.75, "HISS": 5.63, "r²SCAN": 6.02}, "longest_move_of_an_atom_Å": {"HSE06": 0.54, "DD-r²SCAN": 0.55, "HISS": 0.53, "r²SCAN": 0.56}, "part_of_each_relaxation_energy_from_ions_beyond_the_cell_eV": 0.21, "states": [{"charge": 3, "net_spin_μB": 0, "structure_in_HSE06": "One Ga lies 0.55 Å from a 4-fold site of Zn, with 3 O at 1.79 Å. A 4-fold site of O is empty, 2.52 Å from the Ga.", "relaxation_energy_eV": {"HSE06": 1.29, "DD-r²SCAN": 1.36, "HISS": 1.45, "r²SCAN": 1.04}, "phonon_energy_meV": {"HSE06": 16, "DD-r²SCAN": 16, "HISS": 17, "r²SCAN": 14}, "Huang_Rhys_factor": {"HSE06": 72.0, "DD-r²SCAN": 73.0, "HISS": 75.0, "r²SCAN": 61.0}}, {"charge": 2, "net_spin_μB": 1, "structure_in_HSE06": "One Ga lies on a 4-fold site of Zn, with 3 O at 1.86 Å. A 4-fold site of O is empty, 1.98 Å from the Ga.", "relaxation_is_a_rough_one_from_an_extended_curve_in": "HSE06, DD-r²SCAN, HISS and r²SCAN", "relaxation_energy_eV": {"HSE06": 1.14, "DD-r²SCAN": 1.23, "HISS": 1.31, "r²SCAN": 1.12}, "phonon_energy_meV": {"HSE06": 19, "DD-r²SCAN": 20, "HISS": 21, "r²SCAN": 18}, "Huang_Rhys_factor": {"HSE06": 51.0, "DD-r²SCAN": 53.0, "HISS": 55.0, "r²SCAN": 55.0}}], "electron_capture": {"reaction": "Ga_Zn–v_O(+3) + e⁻ → Ga_Zn–v_O(+2)", "centre": "attractive", "energy_released_eV": {"HSE06": 1.38, "DD-r²SCAN": 1.76, "HISS": 1.72, "r²SCAN": 1.04}, "barrier_rests_on_an_extended_curve_in": "HSE06, DD-r²SCAN, HISS and r²SCAN", "barrier_on_the_curves_eV": {"HSE06": 0.02, "DD-r²SCAN": 0.08, "HISS": 0.04, "r²SCAN": 0.0}, "Marcus's_barrier_eV": {"HSE06": 0.01, "DD-r²SCAN": 0.04, "HISS": 0.02, "r²SCAN": 0.0}, "absorbed_light_that_frees_the_carrier_eV": {"DD-r²SCAN": 3.12, "HISS": 3.17}, "doubts_on_the_cross_section": "A value over 1.7e-13 cm² passes what s-wave scattering allows at 300 K, so it only shows that the capture is very fast.", "direct_multiphonon_cross_section_at_300_K_cm²": {"HSE06": 1.2e-11, "DD-r²SCAN": 2e-12, "HISS": 5.2e-12, "r²SCAN": 1.7e-11}, "its_range_among_the_hybrids_in_decades": 0.8, "in_HSE06": {"coupling_eV_per_u½Å": 0.13, "coupling_taken_at": "Ga_Zn–v_O(+2)", "Sommerfeld_factor_at_300_K": 27.0, "coefficient_at_300_K_cm³_per_s": 0.00029, "cross_section_cm²": {"150 K": 2e-11, "450 K": 8.5e-12}, "its_activation_energy_near_300_K_eV": -0.02}}, "hole_capture": {"reaction": "Ga_Zn–v_O(+2) + h⁺ → Ga_Zn–v_O(+3)", "centre": "repulsive", "energy_released_eV": {"HSE06": 1.16, "DD-r²SCAN": 1.59, "HISS": 1.74, "r²SCAN": 0.22}, "barrier_on_the_curves_eV": {"HSE06": 0.0, "DD-r²SCAN": 0.01, "HISS": 0.02}, "Marcus's_barrier_eV": {"HSE06": 0.0, "DD-r²SCAN": 0.02, "HISS": 0.02, "r²SCAN": 0.17}, "emitted_light_eV": {"DD-r²SCAN": 0.23, "HISS": 0.29}, "no_cross_section": "No usable electron–phonon coupling was obtained."}, "agreement_between_methods": {"the_level_lies": {"in the gap's lower half": "HSE06, DD-r²SCAN and r²SCAN", "in the gap's upper half": "HISS"}, "the_lower_barrier_on_the_curves_is": {"neither, within 0.05 eV or both too high": "HSE06 and HISS", "the hole's": "DD-r²SCAN", "the electron's": "r²SCAN"}, "the_electron's_capture_is": {"inverted": "HSE06, DD-r²SCAN and HISS", "not inverted": "r²SCAN"}, "the_hole's_capture_is": {"not inverted": "HSE06 and r²SCAN", "inverted": "DD-r²SCAN and HISS"}, "range_of_λ_among_the_hybrids_as_percent_of_its_mean": 13}, "atoms_in_HSE06": {"orbital_that_takes_the_carrier": "By Löwdin's projections at x = 0.4 and one k-point, which can make like atoms differ, it has 32% on Ga1 (mostly p), 7% on Zn2 (mostly s) and 7% on Zn1 (mostly s), and 8% on the half of the atoms that is furthest from the defect.", "bonds_and_near_distances_that_change_most_Å_from_+3_to_+2": ["Zn2–Ga1 4.092 → 3.452", "Zn1–Ga1 4.092 → 3.454", "Zn3–Ga1 4.122 → 3.506", "O3–Ga1 1.793 → 1.865", "O1–Ga1 1.786 → 1.858", "O2–Ga1 1.786 → 1.858", "Zn5–O1 2.113 → 2.052", "Zn4–O2 2.113 → 2.052", "O3–Zn6 2.094 → 2.042"], "shortest_distances_between_a_vacancy's_neighbours_Å": ["Zn–Ga 4.09 → 3.45 (3.24 in the perfect crystal)", "Zn–Ga 4.09 → 3.45 (3.24 in the perfect crystal)", "Zn–Ga 4.12 → 3.51 (3.21 in the perfect crystal)", "Zn–Zn 3.99 → 3.66 (3.24 in the perfect crystal)", "Zn–Zn 4.03 → 3.71 (3.21 in the perfect crystal)", "Zn–Zn 4.03 → 3.71 (3.21 in the perfect crystal)"], "columns": "atom | place at x = 0, in Å from the defect's middle | move to x = 1, in Å | moments at x = 0 and 1, in μB | Bader charges likewise", "nearest_atoms": ["Ga1 | 0.00 -1.20 0.40 | 0.00 0.52 -0.17 | 0.00 0.35 | 1.85 1.41", "O1 | 1.56 -1.58 -0.39 | -0.03 0.04 0.01 | 0.00 0.05 | -1.29 -1.31", "O2 | -1.56 -1.58 -0.39 | 0.03 0.04 0.01 | 0.00 0.05 | -1.29 -1.31", "O3 | 0.00 -0.69 2.11 | 0.00 0.02 -0.02 | 0.00 0.06 | -1.30 -1.30", "Zn1 | -1.99 2.38 0.36 | 0.16 -0.13 -0.05 | 0.00 0.08 | 1.26 1.21", "Zn2 | 1.99 2.38 0.36 | -0.16 -0.13 -0.05 | 0.00 0.08 | 1.26 1.21", "Zn3 | 0.00 1.22 -2.94 | 0.00 -0.02 0.21 | 0.00 0.06 | 1.27 1.23", "Zn4 | -1.68 -3.60 0.22 | 0.06 0.10 0.01 | 0.00 0.01 | 1.30 1.31", "Zn5 | 1.68 -3.60 0.22 | -0.06 0.10 0.01 | 0.00 0.01 | 1.30 1.31", "Zn6 | -1.69 -1.64 2.91 | 0.05 0.01 -0.06 | 0.00 0.00 | 1.31 1.31"]}, "curves_in_HSE06": {"columns": "x | Q in u½Å | the cell's energy in eV above its own minimum, of Ga_Zn–v_O(+3) | of Ga_Zn–v_O(+2). Brackets mark a point that the curve leaves out, as one charge's electrons are changing their state there or before it, and a dash one that wasn't obtained.", "points": ["-1.52 | -8.99 | 2.610 | (3.563)", "-1.14 | -6.73 | 1.417 | (2.409)", "-0.76 | -4.50 | 0.611 | (1.634)", "-0.37 | -2.17 | 0.139 | (1.155)", "0.00 | 0.00 | 0.000 | (0.864)", "0.20 | 1.18 | 0.041 | 0.666", "0.40 | 2.36 | 0.167 | 0.434", "0.60 | 3.54 | 0.381 | 0.215", "0.80 | 4.71 | 0.687 | 0.058", "1.00 | 5.89 | 1.085 | 0.000", "1.32 | 7.75 | 1.873 | 0.164", "1.60 | 9.42 | (2.687) | 0.605", "1.91 | 11.24 | (3.537) | 1.380", "2.26 | 13.33 | – | 2.361"]}, "host_crystal": {"primitive_cell_Å": ["3.2354 0.0000 0.0000", "-1.6177 2.8020 0.0000", "0.0000 0.0000 5.2115"], "supercell_matrix": [[2, 4, -1], [1, -3, -1], [-4, -3, -1]], "nearest_image_Å": 12.4, "means_over_directions_in_r²SCAN": {"optical_permittivity": 4.36, "static_permittivity": 9.08, "mean_longitudinal_optical_phonon_meV": 70}, "masses_of_one_band_and_valley_in_HSE06": {"electron": {"density_of_states": 0.25, "harmonic_mean": 0.25}, "hole": {"density_of_states": 1.7, "harmonic_mean": 0.7}}}, "notes_on_the_results": {"notes_with_values_in_HSE06_unless_they_name_another_method": ["This Ga_Zn–v_O(+3) lies 0.57 eV above the lowest that was found at that charge, and so is metastable. The level between the two charges' lowest states is at 1.73 eV from the valence band's edge.", "Ga_Zn–v_O(+2) is never the lowest charge (a negative U), by at least 0.45 eV: +3 and +1 are equal at 1.28 eV from the valence band's edge.", "In the search for starts this pair at +3 and +2 lay above its separated parts at every Fermi level, so there it isn't bound, and would last only while they can't move."]}, "run_times": ["HSE06 relaxation and search for lower electronic states in our DFT code, 4 runs (139 atoms): 19 to 31 s each on one H100.", "HSE06 in our DFT code: both charges' relaxations, the points of both curves, and the searches for lower electronic states (139 atoms): 150 s on one H100.", "HSE06 relaxation of the perfect supercell, and band edges in the primitive cell, in our DFT code (140 atoms): 13 s on one H200.", "HSE06 electron–phonon couplings with the band edges in our DFT code (139 atoms): 102 s on one H100.", "DD-r²SCAN in our DFT code: both charges' relaxations, the points of both curves, and the searches for lower electronic states (139 atoms): 194 s on one H100.", "DD-r²SCAN relaxation of the perfect supercell, and band edges in the primitive cell, in our DFT code (140 atoms): 17 s on one H200.", "HISS in our DFT code: both charges' relaxations, the points of both curves, and the searches for lower electronic states (139 atoms): 257 s on one H100.", "HISS relaxation of the perfect supercell, and band edges in the primitive cell, in our DFT code (140 atoms): 26 s on one H200.", "r²SCAN in our DFT code: both charges' relaxations, the points of both curves, and the searches for lower electronic states (139 atoms): 751 s on 32 vCPUs (AMD EPYC 9755).", "r²SCAN relaxation of the perfect supercell, and band edges in the primitive cell, in our DFT code (140 atoms): 12 s on 32 vCPUs (AMD EPYC)."]}